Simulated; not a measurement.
{"material": "amorphous Be₁O₀.₆₁N₀.₂₆ on InSb", "family": "amorphous insulators on silicon, germanium and other cubic channels", "design": {"channel": "InSb", "host": "Be", "guest": null, "share": 0.3, "nitrogen": 0.3}, "what": "one periodic stack of amorphous Be₁O₀.₆₁N₀.₂₆ and InSb(001), with two interfaces", "formula": "Be126In48N36O84Sb40", "method": "A stack is periodic, with two abrupt interfaces on InSb(001), and has no native oxide, interlayer, hydrogen or fixed charge. Both of the channel's faces end in In. The insulator has just enough extra anions to take the electrons of the faces' cut bonds. The insulator was melted and quenched between the faces by the learned potential PET-MAD, with every mass set to 25 u, under restraints that keep the channel whole, its back bonds free of anions, the anions apart and the film unpolarised. Then r²SCAN relaxed it for up to about eight steps at one k-point, with the channel's inner planes held, and lined up the two sides by the potentials at their atoms. The insulator's edges are medians over 6 cells of the glass alone, which PET-MAD quenched and r²SCAN relaxed. They are from PBE0 with 1/ε∞ of exact exchange, in one snapshot of PET-MAD's zero-point and 300 K vibrations. The channel's edges are HSE06's at r²SCAN's lattice, with the valence edge raised as spin–orbit coupling raises r²SCAN's. The code is our DFT code, but for the channel's lattice and spin–orbit shift and the glass's ε∞, which are VASP's.", "check_against_measurements": {"summary": "This method failed its check, against internal photoemission from one group on 12 channels and photoemission from seven groups on silicon. Between channels, a change in the insulator's conduction edge over the channel's valence edge was 0.68 eV off (root mean square), where 0.5 was allowed and predicting no change gives 0.70. A change of insulator was 0.69 eV off for electrons, against 0.64, and 0.87 for holes, against 0.92. Without silica, both were about twice as far off as predicting no change. Against internal photoemission, the conduction edges of insulators other than silica lay 0.5 eV too low on silicon, on average, and 0.5 eV too high on germanium. Barriers for holes were 0.7 eV too high on average, and Al₂O₃'s and HfO₂'s on silicon 0.9 to 2.3 eV too high. Nine of the alloy channels weren't compared, SiGe among them. The channel's gap, which the barrier for electrons subtracts, is unchecked, as are the density, the permittivity and the bonds.", "properties": {}}, "caveats": ["The potential feels no long-range field, and it sets where the ions near the interface end up, and so the interface's dipole. Melting eight pairs again in r²SCAN moved their mean barriers by up to 0.7 eV, and the standard errors leave that out.", "A stack has a gap if r²SCAN gives it over 0.3 eV at its one k-point. The others are averaged in, and the mean is unsound if they are the majority.", "By our own rule, a cell is partly crystallised if its cations' strongest Bragg peak is over half a perfect crystal's. Glassy ones have 0.15 to 0.4 of it, and some lie between.", "The hybrid's gaps of these glasses can miss those of real films by about 2 eV either way. Silica's is 9.9 eV against a measured 8.9 (Afanas'ev and Stesmans, 2000)."], "caution": "Some of these results are doubtful; see the notes after them.", "this_stack": {"electron_barrier_ev": 4.162, "hole_barrier_ev": 2.406, "r2scan_gap_at_one_k_point_ev": 0.935}, "mean_of_all_stacks": {"electron_barrier_ev": 4.282, "hole_barrier_ev": 2.287, "percent_with_a_gap": 90.0}, "partly_crystallised": false, "strongest_bragg_peak_of_the_cations": 0.13, "mean_atom_of_the_channel_faces": {"bonds_to_insulator_anions": 1.938, "bonds_to_insulator_cations": 0.5, "bonds_along_the_face": 0.0, "share_with_under_four_bonds": 0.125}, "largest_force_left_ev_angstrom": 0.289, "quench_ps": 15.0, "structure_from_learned_potential": {"lattice_angstrom": [[13.113, 0.0, 0.0], [0.0, 13.113, 0.0], [0.0, 0.0, 30.971]], "sites_fractional": [["In", 0.032, 0.984, 0.5268], ["In", 0.257, 0.2563, 0.5247], ["In", 0.9629, 0.5858, 0.5503], ["In", 0.2447, 0.6468, 0.5258], ["In", 0.5283, 0.9809, 0.5336], ["In", 0.7745, 0.2317, 0.5422], ["In", 0.5613, 0.5361, 0.5421], ["In", 0.7443, 0.7203, 0.5052], ["Sb", 0.1184, 0.3896, 0.4833], ["Sb", 0.3913, 0.1178, 0.4818], ["Sb", 0.1534, 0.8524, 0.4784], ["Sb", 0.4069, 0.5948, 0.4746], ["Sb", 0.6371, 0.3646, 0.4885], ["Sb", 0.8946, 0.1216, 0.4794], ["Sb", 0.6207, 0.8692, 0.4676], ["Sb", 0.8964, 0.6096, 0.466], ["In", 0.0109, 0.2594, 0.4252], ["In", 0.2543, 0.0023, 0.4258], ["In", 0.0129, 0.7619, 0.4218], ["In", 0.2457, 0.4904, 0.4238], ["In", 0.5057, 0.2533, 0.4271], ["In", 0.7577, 0.0078, 0.4241], ["In", 0.4899, 0.7436, 0.4201], ["In", 0.7417, 0.4847, 0.4247], ["Sb", 0.125, 0.125, 0.3705], ["Sb", 0.375, 0.375, 0.3705], ["Sb", 0.125, 0.625, 0.3705], ["Sb", 0.375, 0.875, 0.3705], ["Sb", 0.625, 0.125, 0.3705], ["Sb", 0.875, 0.375, 0.3705], ["Sb", 0.625, 0.625, 0.3705], ["Sb", 0.875, 0.875, 0.3705], ["In", 0.0, 0.0, 0.3175], ["In", 0.25, 0.25, 0.3175], ["In", 0.0, 0.5, 0.3175], ["In", 0.25, 0.75, 0.3175], ["In", 0.5, 0.0, 0.3175], ["In", 0.75, 0.25, 0.3175], ["In", 0.5, 0.5, 0.3175], ["In", 0.75, 0.75, 0.3175], ["Sb", 0.125, 0.375, 0.2646], ["Sb", 0.375, 0.125, 0.2646], ["Sb", 0.125, 0.875, 0.2646], ["Sb", 0.375, 0.625, 0.2646], ["Sb", 0.625, 0.375, 0.2646], ["Sb", 0.875, 0.125, 0.2646], ["Sb", 0.625, 0.875, 0.2646], ["Sb", 0.875, 0.625, 0.2646], ["In", 0.0, 0.25, 0.2117], ["In", 0.25, 0.0, 0.2117], ["In", 0.0, 0.75, 0.2117], ["In", 0.25, 0.5, 0.2117], ["In", 0.5, 0.25, 0.2117], ["In", 0.75, 0.0, 0.2117], ["In", 0.5, 0.75, 0.2117], ["In", 0.75, 0.5, 0.2117], ["Sb", 0.125, 0.125, 0.1588], ["Sb", 0.375, 0.375, 0.1588], ["Sb", 0.125, 0.625, 0.1588], ["Sb", 0.375, 0.875, 0.1588], ["Sb", 0.625, 0.125, 0.1588], ["Sb", 0.875, 0.375, 0.1588], ["Sb", 0.625, 0.625, 0.1588], ["Sb", 0.875, 0.875, 0.1588], ["In", 0.994, 0.004, 0.1046], ["In", 0.2603, 0.2443, 0.1039], ["In", 0.9927, 0.5072, 0.1075], ["In", 0.2544, 0.7471, 0.1044], ["In", 0.4933, 0.0042, 0.1055], ["In", 0.7486, 0.2526, 0.1037], ["In", 0.5012, 0.4945, 0.105], ["In", 0.7502, 0.7506, 0.1052], ["Sb", 0.134, 0.3917, 0.064], ["Sb", 0.3693, 0.1126, 0.0476], ["Sb", 0.1263, 0.8792, 0.0538], ["Sb", 0.3741, 0.6146, 0.0501], ["Sb", 0.61, 0.3603, 0.0502], ["Sb", 0.8779, 0.1348, 0.049], ["Sb", 0.6293, 0.8847, 0.0562], ["Sb", 0.8753, 0.6285, 0.0495], ["In", 0.0327, 0.2589, 0.0086], ["In", 0.191, 0.0336, 0.9931], ["In", 0.0248, 0.7402, 0.9996], ["In", 0.2282, 0.508, 0.9963], ["In", 0.5418, 0.1788, 0.9952], ["In", 0.726, 0.0328, 0.9964], ["In", 0.4849, 0.7714, 0.0097], ["In", 0.7414, 0.4918, 0.0065], ["O", 0.7669, 0.5677, 0.8582], ["Be", 0.1752, 0.5488, 0.5974], ["O", 0.2715, 0.828, 0.7016], ["Be", 0.4163, 0.7862, 0.8524], ["Be", 0.8227, 0.9265, 0.7387], ["O", 0.69, 0.2785, 0.6675], ["Be", 0.157, 0.8024, 0.7012], ["O", 0.5448, 0.4348, 0.8395], ["Be", 0.2212, 0.2576, 0.9534], ["O", 0.2782, 0.9789, 0.8637], ["O", 0.2959, 0.1828, 0.7396], ["Be", 0.8982, 0.7467, 0.7965], ["O", 0.3986, 0.1473, 0.6128], ["Be", 0.1239, 0.1185, 0.7226], ["Be", 0.3947, 0.5654, 0.6188], ["N", 0.4997, 0.5007, 0.6021], ["Be", 0.1516, 0.11, 0.5969], ["Be", 0.4709, 0.734, 0.6645], ["O", 0.8996, 0.7087, 0.7488], ["O", 0.2732, 0.202, 0.9122], ["O", 0.0121, 0.7716, 0.8142], ["Be", 0.2589, 0.7169, 0.63], ["Be", 0.3768, 0.0257, 0.6187], ["Be", 0.3902, 0.1493, 0.9139], ["Be", 0.5254, 0.9049, 0.8203], ["Be", 0.3038, 0.4311, 0.9158], ["Be", 0.5443, 0.9139, 0.6374], ["Be", 0.2678, 0.561, 0.8185], ["O", 0.6928, 0.7567, 0.6343], ["O", 0.6989, 0.5627, 0.9481], ["Be", 0.4226, 0.4254, 0.8355], ["Be", 0.2012, 0.9641, 0.7678], ["O", 0.9395, 0.0998, 0.6415], ["O", 0.4698, 0.2248, 0.9364], ["N", 0.7467, 0.8366, 0.715], ["O", 0.5508, 0.001, 0.8498], ["Be", 0.4594, 0.5255, 0.931], ["Be", 0.3077, 0.3816, 0.6765], ["Be", 0.7174, 0.6752, 0.9343], ["Be", 0.0822, 0.8323, 0.9131], ["Be", 0.8127, 0.5591, 0.7408], ["O", 0.0533, 0.3307, 0.7113], ["O", 0.5938, 0.6323, 0.8191], ["Be", 0.8005, 0.7278, 0.72], ["Be", 0.1181, 0.8891, 0.6141], ["N", 0.0884, 0.5219, 0.7431], ["O", 0.7244, 0.5755, 0.7717], ["N", 0.7814, 0.7534, 0.8186], ["Be", 0.2569, 0.2112, 0.6958], ["O", 0.8687, 0.2556, 0.7177], ["N", 0.8199, 0.2511, 0.6055], ["Be", 0.7416, 0.5049, 0.6768], ["O", 0.1255, 0.7205, 0.8931], ["O", 0.8261, 0.418, 0.6644], ["Be", 0.3155, 0.2393, 0.6085], ["Be", 0.288, 0.437, 0.5975], ["Be", 0.3317, 0.7168, 0.7108], ["Be", 0.9099, 0.2992, 0.889], ["N", 0.7809, 0.6209, 0.6892], ["Be", 0.6106, 0.5653, 0.7769], ["O", 0.2738, 0.6112, 0.721], ["Be", 0.4894, 0.1764, 0.8211], ["Be", 0.7183, 0.732, 0.5885], ["O", 0.2004, 0.795, 0.6014], ["O", 0.2984, 0.556, 0.5813], ["Be", 0.32, 0.0711, 0.8355], ["O", 0.2916, 0.0269, 0.7904], ["Be", 0.5687, 0.217, 0.7491], ["Be", 0.9887, 0.4921, 0.717], ["N", 0.6855, 0.1754, 0.7565], ["Be", 0.3008, 0.9761, 0.9121], ["Be", 0.0737, 0.2623, 0.672], ["O", 0.1536, 0.0007, 0.724], ["Be", 0.961, 0.9569, 0.859], ["O", 0.9617, 0.6163, 0.8626], ["N", 0.2243, 0.3839, 0.9495], ["Be", 0.8595, 0.3713, 0.7111], ["Be", 0.5974, 0.3589, 0.687], ["N", 0.9274, 0.988, 0.7232], ["N", 0.5359, 0.8041, 0.8665], ["Be", 0.4903, 0.4114, 0.7588], ["Be", 0.9657, 0.0573, 0.7666], ["Be", 0.1785, 0.1941, 0.8789], ["Be", 0.9552, 0.4225, 0.7848], ["O", 0.8104, 0.7279, 0.9072], ["O", 0.1679, 0.4245, 0.5998], ["Be", 0.1053, 0.738, 0.5841], ["Be", 0.2597, 0.3538, 0.8134], ["Be", 0.0383, 0.9551, 0.7048], ["N", 0.1986, 0.9261, 0.936], ["O", 0.0042, 0.5042, 0.6661], ["Be", 0.9952, 0.7024, 0.7217], ["Be", 0.2193, 0.7031, 0.8604], ["O", 0.1151, 0.097, 0.8774], ["Be", 0.771, 0.1822, 0.8744], ["Be", 0.7328, 0.6313, 0.8173], ["Be", 0.1088, 0.4167, 0.9348], ["Be", 0.5939, 0.2195, 0.6497], ["Be", 0.1644, 0.6128, 0.7362], ["N", 0.1116, 0.6264, 0.5622], ["Be", 0.911, 0.4791, 0.6395], ["Be", 0.2771, 0.8539, 0.9593], ["O", 0.7997, 0.2258, 0.8285], ["Be", 0.8358, 0.9916, 0.8245], ["O", 0.5124, 0.3103, 0.6425], ["O", 0.4752, 0.8531, 0.6671], ["Be", 0.7511, 0.8511, 0.66], ["Be", 0.5524, 0.92, 0.8864], ["Be", 0.6559, 0.8676, 0.9463], ["O", 0.9813, 0.6934, 0.6703], ["Be", 0.639, 0.8798, 0.7358], ["Be", 0.5472, 0.5539, 0.852], ["Be", 0.5047, 0.0608, 0.721], ["O", 0.6313, 0.4693, 0.6753], ["N", 0.7637, 0.9649, 0.7846], ["N", 0.0905, 0.878, 0.6692], ["Be", 0.4375, 0.2137, 0.6577], ["O", 0.6869, 0.3965, 0.8948], ["Be", 0.6175, 0.4931, 0.9224], ["O", 0.387, 0.1619, 0.8529], ["Be", 0.9854, 0.8119, 0.6498], ["Be", 0.9725, 0.0244, 0.6068], ["Be", 0.4654, 0.3358, 0.9225], ["O", 0.5206, 0.429, 0.9423], ["Be", 0.9821, 0.2544, 0.741], ["O", 0.8981, 0.9658, 0.5729], ["O", 0.5595, 0.6688, 0.6858], ["Be", 0.872, 0.6429, 0.6519], ["O", 0.3591, 0.3429, 0.5848], ["O", 0.8211, 0.2394, 0.9116], ["Be", 0.0694, 0.3229, 0.8308], ["O", 0.0908, 0.5109, 0.9056], ["Be", 0.8527, 0.6373, 0.8757], ["Be", 0.761, 0.3517, 0.6295], ["N", 0.5218, 0.5993, 0.8996], ["Be", 0.6962, 0.2136, 0.8048], ["N", 0.8963, 0.4221, 0.8919], ["Be", 0.9104, 0.239, 0.8182], ["Be", 0.2979, 0.4297, 0.7588], ["N", 0.1541, 0.1815, 0.9823], ["Be", 0.4512, 0.946, 0.9502], ["N", 0.8877, 0.4629, 0.744], ["Be", 0.2869, 0.5816, 0.6717], ["N", 0.9516, 0.0459, 0.8216], ["O", 0.1092, 0.7257, 0.7348], ["N", 0.8529, 0.9141, 0.8731], ["Be", 0.7858, 0.4634, 0.8773], ["O", 0.2465, 0.3929, 0.7177], ["Be", 0.3627, 0.0805, 0.7535], ["O", 0.3891, 0.0361, 0.9307], ["O", 0.0161, 0.3682, 0.9581], ["Be", 0.4992, 0.6301, 0.7254], ["O", 0.0668, 0.9086, 0.8716], ["O", 0.0113, 0.803, 0.5955], ["O", 0.9837, 0.8224, 0.9431], ["O", 0.6142, 0.9967, 0.7269], ["O", 0.4058, 0.9928, 0.7229], ["N", 0.2005, 0.215, 0.5866], ["N", 0.4704, 0.1528, 0.7696], ["O", 0.6925, 0.9984, 0.5566], ["Be", 0.0198, 0.1236, 0.8511], ["Be", 0.5143, 0.1016, 0.6204], ["N", 0.4935, 0.9854, 0.5995], ["O", 0.1299, 0.6326, 0.9729], ["N", 0.3812, 0.3612, 0.7864], ["Be", 0.8067, 0.8024, 0.8644], ["O", 0.7942, 0.8121, 0.5636], ["Be", 0.1259, 0.3137, 0.601], ["Be", 0.4598, 0.3826, 0.6077], ["O", 0.6367, 0.146, 0.6087], ["O", 0.7043, 0.4431, 0.6001], ["O", 0.9749, 0.3046, 0.7878], ["N", 0.3652, 0.6745, 0.6506], ["Be", 0.7681, 0.3387, 0.9267], ["Be", 0.2922, 0.9117, 0.8165], ["O", 0.5155, 0.5291, 0.7519], ["O", 0.3717, 0.5397, 0.8395], ["Be", 0.315, 0.2633, 0.8697], ["O", 0.8135, 0.3828, 0.9694], ["O", 0.3309, 0.4753, 0.6506], ["O", 0.6286, 0.7516, 0.9435], ["Be", 0.155, 0.9863, 0.8858], ["N", 0.8722, 0.57, 0.606], ["O", 0.6608, 0.9545, 0.6443], ["O", 0.8706, 0.8514, 0.6429], ["N", 0.5999, 0.2187, 0.8423], ["N", 0.092, 0.0081, 0.5911], ["O", 0.4283, 0.7223, 0.7409], ["Be", 0.2093, 0.942, 0.6792], ["Be", 0.6484, 0.0454, 0.6814], ["O", 0.0345, 0.1469, 0.7504], ["Be", 0.6188, 0.0978, 0.8599], ["Be", 0.88, 0.0597, 0.6825], ["N", 0.7672, 0.9219, 0.949], ["N", 0.169, 0.6421, 0.8178], ["Be", 0.384, 0.242, 0.7637], ["O", 0.9876, 0.2411, 0.8591], ["O", 0.3007, 0.9783, 0.6503], ["O", 0.5489, 0.3313, 0.7319], ["O", 0.4028, 0.8577, 0.8108], ["Be", 0.913, 0.4083, 0.9439], ["Be", 0.1401, 0.7482, 0.7865], ["Be", 0.7441, 0.1825, 0.6373], ["O", 0.3334, 0.7182, 0.8716], ["Be", 0.868, 0.8509, 0.9281], ["Be", 0.7206, 0.8496, 0.7937], ["N", 0.1943, 0.2846, 0.8437], ["Be", 0.7617, 0.2004, 0.7159], ["Be", 0.6899, 0.0514, 0.7614], ["Be", 0.6049, 0.4763, 0.6265], ["Be", 0.6089, 0.3414, 0.8576], ["Be", 0.1313, 0.4137, 0.7233], ["N", 0.3893, 0.8514, 0.9706], ["O", 0.1515, 0.1758, 0.6806], ["O", 0.1746, 0.6173, 0.6451], ["Be", 0.8966, 0.8472, 0.5932], ["N", 0.531, 0.1271, 0.6748], ["Be", 0.1132, 0.5193, 0.7963], ["O", 0.3432, 0.5409, 0.9252], ["Be", 0.466, 0.8077, 0.7694], ["O", 0.0275, 0.2818, 0.6266], ["Be", 0.7864, 0.9332, 0.5597], ["Be", 0.1127, 0.6177, 0.9235], ["Be", 0.0535, 0.6796, 0.8471], ["Be", 0.9305, 0.2144, 0.6235], ["O", 0.7236, 0.0756, 0.8813], ["O", 0.0347, 0.45, 0.8246], ["N", 0.6905, 0.6309, 0.558], ["Be", 0.6525, 0.0246, 0.602], ["Be", 0.5917, 0.7506, 0.8232], ["O", 0.2242, 0.4615, 0.7968], ["Be", 0.9934, 0.4983, 0.872], ["N", 0.5878, 0.8353, 0.7828], ["Be", 0.0838, 0.8643, 0.825], ["O", 0.7633, 0.1036, 0.6789], ["O", 0.3799, 0.3631, 0.8843], ["Be", 0.3865, 0.6073, 0.8827], ["Be", 0.7758, 0.9816, 0.9027], ["O", 0.5638, 0.9392, 0.9354], ["Be", 0.3777, 0.9155, 0.6858], ["Be", 0.062, 0.6031, 0.6593], ["Be", 0.7581, 0.5443, 0.5857], ["Be", 0.6703, 0.6825, 0.6724], ["Be", 0.5548, 0.7181, 0.9047], ["N", 0.1843, 0.8639, 0.7972], ["O", 0.3263, 0.2687, 0.6632]]}, "structure_after_r2scan": {"lattice_angstrom": [[13.113, 0.0, 0.0], [0.0, 13.113, 0.0], [0.0, 0.0, 30.971]], "sites_fractional": [["In", 0.022, 0.9835, 0.527], ["In", 0.2553, 0.2713, 0.5252], ["In", 0.9497, 0.6178, 0.5531], ["In", 0.2364, 0.6489, 0.5201], ["In", 0.5169, 0.9982, 0.5314], ["In", 0.7516, 0.2107, 0.546], ["In", 0.5508, 0.5398, 0.5387], ["In", 0.7313, 0.7325, 0.5043], ["Sb", 0.1129, 0.3956, 0.4821], ["Sb", 0.3831, 0.1287, 0.4804], ["Sb", 0.1496, 0.8541, 0.4786], ["Sb", 0.402, 0.595, 0.4709], ["Sb", 0.633, 0.3629, 0.4891], ["Sb", 0.8889, 0.1238, 0.4809], ["Sb", 0.612, 0.8814, 0.4671], ["Sb", 0.8856, 0.6209, 0.4671], ["In", 0.0099, 0.2585, 0.4257], ["In", 0.2528, 0.0019, 0.4259], ["In", 0.011, 0.7612, 0.4219], ["In", 0.2433, 0.4889, 0.4223], ["In", 0.5072, 0.2568, 0.4267], ["In", 0.7591, 0.009, 0.424], ["In", 0.4909, 0.7454, 0.42], ["In", 0.7415, 0.4838, 0.4261], ["Sb", 0.125, 0.125, 0.3705], ["Sb", 0.375, 0.375, 0.3705], ["Sb", 0.125, 0.625, 0.3705], ["Sb", 0.375, 0.875, 0.3705], ["Sb", 0.625, 0.125, 0.3705], ["Sb", 0.875, 0.375, 0.3705], ["Sb", 0.625, 0.625, 0.3705], ["Sb", 0.875, 0.875, 0.3705], ["In", 0.0, 0.0, 0.3175], ["In", 0.25, 0.25, 0.3175], ["In", 0.0, 0.5, 0.3175], ["In", 0.25, 0.75, 0.3175], ["In", 0.5, 0.0, 0.3175], ["In", 0.75, 0.25, 0.3175], ["In", 0.5, 0.5, 0.3175], ["In", 0.75, 0.75, 0.3175], ["Sb", 0.125, 0.375, 0.2646], ["Sb", 0.375, 0.125, 0.2646], ["Sb", 0.125, 0.875, 0.2646], ["Sb", 0.375, 0.625, 0.2646], ["Sb", 0.625, 0.375, 0.2646], ["Sb", 0.875, 0.125, 0.2646], ["Sb", 0.625, 0.875, 0.2646], ["Sb", 0.875, 0.625, 0.2646], ["In", 0.0, 0.25, 0.2117], ["In", 0.25, 0.0, 0.2117], ["In", 0.0, 0.75, 0.2117], ["In", 0.25, 0.5, 0.2117], ["In", 0.5, 0.25, 0.2117], ["In", 0.75, 0.0, 0.2117], ["In", 0.5, 0.75, 0.2117], ["In", 0.75, 0.5, 0.2117], ["Sb", 0.125, 0.125, 0.1588], ["Sb", 0.375, 0.375, 0.1588], ["Sb", 0.125, 0.625, 0.1588], ["Sb", 0.375, 0.875, 0.1588], ["Sb", 0.625, 0.125, 0.1588], ["Sb", 0.875, 0.375, 0.1588], ["Sb", 0.625, 0.625, 0.1588], ["Sb", 0.875, 0.875, 0.1588], ["In", 0.9935, 0.0056, 0.1054], ["In", 0.2504, 0.2527, 0.1049], ["In", 0.9895, 0.5109, 0.1074], ["In", 0.2501, 0.7527, 0.1034], ["In", 0.4897, 0.0102, 0.1059], ["In", 0.7439, 0.2544, 0.1048], ["In", 0.4917, 0.5034, 0.1049], ["In", 0.7466, 0.7544, 0.1058], ["Sb", 0.1339, 0.4036, 0.0614], ["Sb", 0.3498, 0.1083, 0.0485], ["Sb", 0.1237, 0.8878, 0.051], ["Sb", 0.3706, 0.6235, 0.0463], ["Sb", 0.6097, 0.372, 0.0501], ["Sb", 0.8808, 0.1432, 0.0496], ["Sb", 0.6196, 0.8833, 0.0554], ["Sb", 0.8728, 0.6364, 0.0488], ["In", 0.0253, 0.2762, 0.0061], ["In", 0.1719, 0.0435, 0.987], ["In", 0.0175, 0.7495, 0.9967], ["In", 0.2234, 0.5236, 0.9908], ["In", 0.4832, 0.2327, 0.0015], ["In", 0.7653, 0.9953, 0.0068], ["In", 0.4815, 0.7749, 0.0006], ["In", 0.7357, 0.5085, 0.0044], ["O", 0.7508, 0.5804, 0.8564], ["Be", 0.1655, 0.5586, 0.5933], ["O", 0.2487, 0.8386, 0.7004], ["Be", 0.4015, 0.8045, 0.8504], ["Be", 0.8097, 0.9398, 0.7365], ["O", 0.6765, 0.2886, 0.6702], ["Be", 0.1336, 0.812, 0.6987], ["O", 0.5309, 0.4509, 0.8387], ["Be", 0.2081, 0.2706, 0.9499], ["O", 0.2645, 0.9945, 0.8613], ["O", 0.2896, 0.1992, 0.7374], ["Be", 0.8853, 0.751, 0.7937], ["O", 0.3874, 0.1572, 0.6108], ["Be", 0.1066, 0.1303, 0.7187], ["Be", 0.3845, 0.5786, 0.6127], ["N", 0.4883, 0.5096, 0.5987], ["Be", 0.1385, 0.1208, 0.5935], ["Be", 0.4561, 0.746, 0.6609], ["O", 0.8842, 0.6973, 0.7482], ["O", 0.2584, 0.2159, 0.909], ["O", 0.9975, 0.7858, 0.811], ["Be", 0.248, 0.7309, 0.625], ["Be", 0.3693, 0.0367, 0.6168], ["Be", 0.3751, 0.1636, 0.9105], ["Be", 0.5137, 0.9221, 0.8192], ["Be", 0.2897, 0.4457, 0.9118], ["Be", 0.5429, 0.9182, 0.6345], ["Be", 0.2486, 0.5721, 0.8155], ["O", 0.658, 0.773, 0.6326], ["O", 0.6824, 0.577, 0.9471], ["Be", 0.4076, 0.4408, 0.8335], ["Be", 0.1859, 0.9789, 0.7651], ["O", 0.9297, 0.1107, 0.6406], ["O", 0.4498, 0.2437, 0.9362], ["N", 0.7334, 0.8484, 0.7144], ["O", 0.5385, 0.0176, 0.8489], ["Be", 0.4455, 0.5427, 0.9287], ["Be", 0.2965, 0.3965, 0.673], ["Be", 0.7018, 0.6887, 0.9322], ["Be", 0.0694, 0.843, 0.9096], ["Be", 0.8076, 0.5791, 0.7403], ["O", 0.0396, 0.3544, 0.7104], ["O", 0.5814, 0.6484, 0.8169], ["Be", 0.7868, 0.7376, 0.7182], ["Be", 0.1178, 0.9062, 0.6148], ["N", 0.0695, 0.547, 0.736], ["O", 0.7119, 0.5862, 0.7698], ["N", 0.7696, 0.7649, 0.8161], ["Be", 0.2456, 0.2283, 0.6949], ["O", 0.8564, 0.2703, 0.7124], ["N", 0.8079, 0.2627, 0.6051], ["Be", 0.7269, 0.5227, 0.6757], ["O", 0.1118, 0.7334, 0.8892], ["O", 0.81, 0.4357, 0.6605], ["Be", 0.3034, 0.2486, 0.6076], ["Be", 0.2778, 0.4474, 0.5946], ["Be", 0.3112, 0.7391, 0.7142], ["Be", 0.8979, 0.3127, 0.8866], ["N", 0.7614, 0.6396, 0.6859], ["Be", 0.5979, 0.5799, 0.7744], ["O", 0.2632, 0.6284, 0.7161], ["Be", 0.4788, 0.1885, 0.8201], ["Be", 0.691, 0.7463, 0.5872], ["O", 0.1857, 0.811, 0.5988], ["O", 0.2889, 0.5623, 0.5755], ["Be", 0.3064, 0.0864, 0.8328], ["O", 0.2762, 0.0436, 0.7878], ["Be", 0.5584, 0.2334, 0.7487], ["Be", 0.9786, 0.4841, 0.7097], ["N", 0.675, 0.192, 0.7559], ["Be", 0.2904, 0.9893, 0.9093], ["Be", 0.0616, 0.2829, 0.6711], ["O", 0.1402, 0.0131, 0.7201], ["Be", 0.9489, 0.9717, 0.8577], ["O", 0.9463, 0.6302, 0.8589], ["N", 0.2123, 0.3969, 0.9462], ["Be", 0.8396, 0.3857, 0.7067], ["Be", 0.584, 0.3736, 0.6859], ["N", 0.9139, 0.9999, 0.7204], ["N", 0.5219, 0.8214, 0.8649], ["Be", 0.4758, 0.427, 0.7575], ["Be", 0.9525, 0.0698, 0.7636], ["Be", 0.163, 0.2092, 0.8763], ["Be", 0.9345, 0.4325, 0.7818], ["O", 0.7958, 0.7406, 0.9049], ["O", 0.1582, 0.4337, 0.5961], ["Be", 0.0956, 0.7488, 0.5802], ["Be", 0.2442, 0.3692, 0.8098], ["Be", 0.0222, 0.9637, 0.7007], ["N", 0.1883, 0.9364, 0.9329], ["O", 0.9949, 0.5053, 0.6588], ["Be", 0.9892, 0.6756, 0.7235], ["Be", 0.2051, 0.7183, 0.8558], ["O", 0.1023, 0.11, 0.8754], ["Be", 0.7609, 0.1932, 0.8753], ["Be", 0.7172, 0.6443, 0.8148], ["Be", 0.0969, 0.4319, 0.932], ["Be", 0.5817, 0.2329, 0.6497], ["Be", 0.1553, 0.631, 0.7324], ["N", 0.1055, 0.6369, 0.5577], ["Be", 0.8928, 0.5038, 0.6373], ["Be", 0.27, 0.8647, 0.9552], ["O", 0.787, 0.2355, 0.8294], ["Be", 0.8272, 0.0023, 0.8211], ["O", 0.5008, 0.3234, 0.6411], ["O", 0.468, 0.8665, 0.6653], ["Be", 0.7328, 0.8548, 0.6593], ["Be", 0.5402, 0.9366, 0.8852], ["Be", 0.644, 0.8824, 0.9454], ["O", 0.9761, 0.6927, 0.6707], ["Be", 0.6259, 0.8955, 0.7345], ["Be", 0.5371, 0.5704, 0.8505], ["Be", 0.4955, 0.0771, 0.7209], ["O", 0.6178, 0.4821, 0.6721], ["N", 0.7522, 0.9783, 0.7828], ["N", 0.0713, 0.8862, 0.665], ["Be", 0.4257, 0.2266, 0.6564], ["O", 0.6748, 0.41, 0.8941], ["Be", 0.6075, 0.5006, 0.9219], ["O", 0.3742, 0.176, 0.8513], ["Be", 0.9775, 0.8039, 0.6473], ["Be", 0.9635, 0.0312, 0.6077], ["Be", 0.449, 0.353, 0.9186], ["O", 0.5052, 0.4444, 0.9399], ["Be", 0.9644, 0.2689, 0.7384], ["O", 0.8866, 0.9656, 0.5786], ["O", 0.5387, 0.6809, 0.6865], ["Be", 0.8519, 0.6794, 0.6489], ["O", 0.3482, 0.351, 0.5818], ["O", 0.8118, 0.2532, 0.9113], ["Be", 0.055, 0.3373, 0.8276], ["O", 0.079, 0.5244, 0.9015], ["Be", 0.8371, 0.6516, 0.8719], ["Be", 0.7546, 0.3714, 0.6231], ["N", 0.5033, 0.6178, 0.8966], ["Be", 0.6845, 0.2263, 0.8048], ["N", 0.8843, 0.4358, 0.8891], ["Be", 0.896, 0.2486, 0.8166], ["Be", 0.2863, 0.4421, 0.7557], ["N", 0.1416, 0.1936, 0.9788], ["Be", 0.442, 0.9627, 0.9485], ["N", 0.8741, 0.4742, 0.7395], ["Be", 0.2782, 0.5987, 0.6661], ["N", 0.9417, 0.0582, 0.819], ["O", 0.0943, 0.7388, 0.7342], ["N", 0.8411, 0.9272, 0.8714], ["Be", 0.7732, 0.477, 0.8753], ["O", 0.2352, 0.4099, 0.7141], ["Be", 0.3517, 0.0957, 0.7521], ["O", 0.3775, 0.0509, 0.9283], ["O", 0.005, 0.3854, 0.9564], ["Be", 0.4777, 0.6465, 0.7258], ["O", 0.0542, 0.9216, 0.8694], ["O", 0.9889, 0.7914, 0.5902], ["O", 0.9728, 0.8311, 0.9405], ["O", 0.6044, 0.0123, 0.7253], ["O", 0.3973, 0.0056, 0.7229], ["N", 0.1894, 0.225, 0.5846], ["N", 0.4612, 0.1658, 0.7687], ["O", 0.6915, 0.0278, 0.5554], ["Be", 0.0086, 0.1367, 0.8485], ["Be", 0.5037, 0.1151, 0.6198], ["N", 0.491, 0.9976, 0.5982], ["O", 0.1217, 0.645, 0.9686], ["N", 0.3673, 0.376, 0.7849], ["Be", 0.7936, 0.8169, 0.8612], ["O", 0.7698, 0.8268, 0.5632], ["Be", 0.1143, 0.3244, 0.5988], ["Be", 0.4479, 0.393, 0.6054], ["O", 0.6238, 0.1628, 0.6078], ["O", 0.6922, 0.4565, 0.5958], ["O", 0.9548, 0.3155, 0.7854], ["N", 0.3555, 0.6879, 0.642], ["Be", 0.7576, 0.3521, 0.9252], ["Be", 0.2776, 0.9278, 0.814], ["O", 0.4989, 0.5449, 0.7516], ["O", 0.3501, 0.551, 0.838], ["Be", 0.2996, 0.2777, 0.8665], ["O", 0.8035, 0.3988, 0.9672], ["O", 0.3195, 0.488, 0.6463], ["O", 0.6123, 0.766, 0.9426], ["Be", 0.1438, 0.9991, 0.8822], ["N", 0.8522, 0.5938, 0.6048], ["O", 0.6557, 0.9679, 0.6422], ["O", 0.8506, 0.8165, 0.6415], ["N", 0.5872, 0.2331, 0.8423], ["N", 0.0822, 0.0163, 0.5899], ["O", 0.4094, 0.7414, 0.7415], ["Be", 0.2076, 0.9481, 0.6805], ["Be", 0.6397, 0.0575, 0.6799], ["O", 0.0181, 0.1611, 0.7465], ["Be", 0.6075, 0.1126, 0.8605], ["Be", 0.8676, 0.077, 0.6818], ["N", 0.7609, 0.9258, 0.9476], ["N", 0.1526, 0.6547, 0.8143], ["Be", 0.3756, 0.257, 0.7622], ["O", 0.976, 0.2542, 0.8568], ["O", 0.2956, 0.9871, 0.6493], ["O", 0.5345, 0.3466, 0.7311], ["O", 0.3894, 0.8778, 0.8097], ["Be", 0.9022, 0.4232, 0.941], ["Be", 0.1227, 0.7636, 0.7837], ["Be", 0.733, 0.2007, 0.6387], ["O", 0.3187, 0.7336, 0.8681], ["Be", 0.8577, 0.8547, 0.9243], ["Be", 0.7092, 0.8612, 0.7902], ["N", 0.1801, 0.2987, 0.8405], ["Be", 0.7448, 0.2193, 0.7131], ["Be", 0.6803, 0.0669, 0.7598], ["Be", 0.5932, 0.486, 0.6234], ["Be", 0.5964, 0.3565, 0.8558], ["Be", 0.1223, 0.4359, 0.721], ["N", 0.3822, 0.8645, 0.9667], ["O", 0.1392, 0.1966, 0.6805], ["O", 0.1642, 0.6264, 0.6403], ["Be", 0.878, 0.842, 0.5924], ["N", 0.5177, 0.1403, 0.6737], ["Be", 0.0951, 0.5361, 0.7912], ["O", 0.3283, 0.5552, 0.9233], ["Be", 0.4517, 0.8284, 0.7681], ["O", 0.0171, 0.2928, 0.6252], ["Be", 0.7751, 0.948, 0.562], ["Be", 0.1017, 0.6313, 0.9192], ["Be", 0.0388, 0.6932, 0.8436], ["Be", 0.9194, 0.2261, 0.6227], ["O", 0.7104, 0.089, 0.8838], ["O", 0.0189, 0.4639, 0.8194], ["N", 0.6712, 0.6447, 0.5558], ["Be", 0.6391, 0.0404, 0.6006], ["Be", 0.5756, 0.7666, 0.8209], ["O", 0.2061, 0.4749, 0.791], ["Be", 0.9797, 0.512, 0.8679], ["N", 0.5738, 0.8519, 0.7813], ["Be", 0.0674, 0.8801, 0.822], ["O", 0.7515, 0.1176, 0.6779], ["O", 0.3654, 0.377, 0.8815], ["Be", 0.3702, 0.6227, 0.8793], ["Be", 0.7665, 0.9947, 0.9024], ["O", 0.5557, 0.9565, 0.9341], ["Be", 0.3807, 0.9379, 0.6829], ["Be", 0.0531, 0.6051, 0.6569], ["Be", 0.7429, 0.5612, 0.5829], ["Be", 0.6479, 0.6942, 0.6713], ["Be", 0.5375, 0.7353, 0.9023], ["N", 0.1698, 0.8791, 0.7952], ["O", 0.3146, 0.2823, 0.6608]]}, "definitions": "The barrier for holes is the channel's valence edge less the insulator's, and that for electrons is the insulator's conduction edge less the channel's. By our own rule, the glass's valence edge passes over one filled level for every 20 anions, which in oxides usually puts it 0.2 to 0.7 eV under the highest, and with nitrogen can put it further. Its conduction edge passes over up to as many empty levels that are spread over fewer than ten atoms.", "notes_on_the_results": {"caveats": ["The channel has next to no gap in this calculation, and any that the real one has would lower the barrier for electrons."]}, "run_times": ["r²SCAN and HSE06 on the channel's crystal in our DFT code (8 atoms): 59 s on 16 vCPUs (AMD EPYC).", "melt, quench and vibrations of the glass with PET-MAD, 6 runs (161 atoms): 1,662 to 3,516 s each on 4 vCPUs (AMD EPYC, Intel Xeon).", "r²SCAN relaxation of the glass in our DFT code, 6 runs (161 atoms): 75 to 212 s each on 16 vCPUs (AMD EPYC).", "levels of the glass in our DFT code, once with HSE06 and twice with dielectric-dependent PBE0, 6 runs (161 atoms): 147 to 275 s each on 16 vCPUs (AMD EPYC).", "melt and quench of the insulator on the channel with PET-MAD, 10 runs (334 atoms): 760 to 2,169 s each on 16 vCPUs (AMD EPYC, Intel Xeon).", "r²SCAN relaxation of the stack in our DFT code, 10 runs (334 atoms): 250 to 619 s each on 16 vCPUs (AMD EPYC, Intel Xeon)."]}